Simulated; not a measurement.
{"series": "CH*, on the clean faces of conductors", "what_changes": "the face", "about": "These values are gathered from the members' own records, and the series may have further members that aren't given here. A pair of members is compared in the methods that have both. The methods disagree on it if two put it in opposite orders, each by more than any stated margin, and it's otherwise too close to tell if one is within that margin. Signs are counted likewise. A percentage is null where the mean size is within the margin. Agreement between methods doesn't show that they're right.", "quantities": [{"quantity": "the energy of CH4(g) → CH* + 1.5 H2(g), in eV", "methods_and_checks": ["Plane-wave PAW DFT. rev-vdW-DF2 made the structures and vibrations, from starts that learned potentials proposed, and r²SCAN+rVV10, optB88-vdW and RPBE are single points on those structures. optB88-vdW is close kin to rev-vdW-DF2, so their agreement shows little, and RPBE has no dispersion, so it binds large fragments too weakly. A star marks what is adsorbed. Each fragment is alone in its cell on a clean face, where a film that grows is crowded and rough. Energies are electronic, with no zero-point energy unless they say so. Against 9 binding energies of H, O and small molecules on Ru, Rh and Ir, derived from measurements, the mean absolute error was 0.33 eV (29% of the mean size) in rev-vdW-DF2, 0.49 (43%) in r²SCAN+rVV10, 0.33 (29%) in optB88-vdW and 0.29 (25%) in RPBE. In rev-vdW-DF2, all of them were too strong. RPBE's error is mostly that of NH₃ and two alkanes, which it binds too weakly or not at all. In rev-vdW-DF2, 7 differences between them of over 0.2 eV (0.61 on average) were 25% off, and 100% had the right sign. So rev-vdW-DF2 missed our pass mark (0.2 eV and 25%, with differences under 50% off and 85% right in sign). Trends between faces are barely tested. No measured case had a halogen, a precursor or a large ligand, or was on Mo or a compound."], "members": [{"member": "Al₃Sc(111)", "rev-vdW-DF2": 1.3, "r²SCAN+rVV10": 1.31, "optB88-vdW": 1.21, "RPBE": 1.73}, {"member": "Al₃Ta(110)", "rev-vdW-DF2": 1.43, "r²SCAN+rVV10": 1.62, "optB88-vdW": 1.36, "RPBE": 1.81}, {"member": "Al₃Ti(110)", "rev-vdW-DF2": 1.2, "r²SCAN+rVV10": 1.32, "optB88-vdW": 1.17, "RPBE": 1.66}, {"member": "C49-TiSi₂(021)", "rev-vdW-DF2": 0.67, "r²SCAN+rVV10": 0.67, "optB88-vdW": 0.67, "RPBE": 1.05}, {"member": "C54-TiSi₂(111)", "rev-vdW-DF2": 1.1, "r²SCAN+rVV10": 1.23, "optB88-vdW": 1.12, "RPBE": 1.54}, {"member": "C54-TiSi₂(131)", "rev-vdW-DF2": 0.79, "r²SCAN+rVV10": 0.78, "optB88-vdW": 0.72, "RPBE": 1.21}, {"member": "Co(0001)", "rev-vdW-DF2": 1.01, "r²SCAN+rVV10": 1.47, "optB88-vdW": 1.05, "RPBE": 1.51}, {"member": "CoAl(110)", "rev-vdW-DF2": 0.88, "r²SCAN+rVV10": 0.9, "optB88-vdW": 0.93, "RPBE": 1.24}, {"member": "CoSi(100)", "rev-vdW-DF2": 1.26, "r²SCAN+rVV10": 1.24, "optB88-vdW": 1.26, "RPBE": 1.71}, {"member": "CoSi₂(110)", "rev-vdW-DF2": 1.05, "r²SCAN+rVV10": 0.97, "optB88-vdW": 1.07, "RPBE": 1.36}, {"member": "CoSi₂(111)", "rev-vdW-DF2": 1.89, "r²SCAN+rVV10": 1.9, "optB88-vdW": 1.95, "RPBE": 2.31}, {"member": "CsCl-type RuSi(110)", "rev-vdW-DF2": 1.54, "r²SCAN+rVV10": 1.69, "optB88-vdW": 1.55, "RPBE": 2.04}, {"member": "Cu(111)", "rev-vdW-DF2": 2.43, "r²SCAN+rVV10": 2.43, "optB88-vdW": 2.45, "RPBE": 2.8}, {"member": "D0₂₃-ZrAl₃(110)", "rev-vdW-DF2": 1.05, "r²SCAN+rVV10": 1.07, "optB88-vdW": 0.99, "RPBE": 1.43}, {"member": "HfN(100)", "rev-vdW-DF2": 2.1, "r²SCAN+rVV10": 2.09, "optB88-vdW": 2.08, "RPBE": 2.53}, {"member": "HfSi(210)", "rev-vdW-DF2": 1.06, "r²SCAN+rVV10": 1.15, "optB88-vdW": 1.04, "RPBE": 1.46}, {"member": "Ir(100)", "rev-vdW-DF2": 0.16, "r²SCAN+rVV10": 0.13, "optB88-vdW": 0.27, "RPBE": 0.57}, {"member": "Ir(111)", "rev-vdW-DF2": 0.41, "r²SCAN+rVV10": 0.41, "optB88-vdW": 0.49, "RPBE": 0.82}, {"member": "Ir(211)", "rev-vdW-DF2": 0.45, "r²SCAN+rVV10": 0.45, "optB88-vdW": 0.51, "RPBE": 0.81}, {"member": "IrAl(110)", "rev-vdW-DF2": 1.46, "r²SCAN+rVV10": 1.51, "optB88-vdW": 1.54, "RPBE": 1.75}, {"member": "IrSi(011)", "rev-vdW-DF2": 1.84, "r²SCAN+rVV10": 1.93, "optB88-vdW": 1.89, "RPBE": 2.24}, {"member": "MnP-type RhSi(011)", "rev-vdW-DF2": 1.97, "r²SCAN+rVV10": 2.06, "optB88-vdW": 2.03, "RPBE": 2.29}, {"member": "Mo(110)", "rev-vdW-DF2": 0.17, "r²SCAN+rVV10": 0.16, "optB88-vdW": 0.21, "RPBE": 0.54}, {"member": "Mo(111)", "rev-vdW-DF2": 0.56, "r²SCAN+rVV10": 0.63, "optB88-vdW": 0.63, "RPBE": 1.02}, {"member": "Mo(321)", "rev-vdW-DF2": 0.41, "r²SCAN+rVV10": 0.45, "optB88-vdW": 0.47, "RPBE": 0.86}, {"member": "Mo₃Si(110)", "rev-vdW-DF2": 1.29, "r²SCAN+rVV10": 1.47, "optB88-vdW": 1.32, "RPBE": 1.67}, {"member": "Mo₅Si₃(110)", "rev-vdW-DF2": 0.95, "r²SCAN+rVV10": 1.03, "optB88-vdW": 0.96, "RPBE": 1.32}, {"member": "NbSi₂(10-12)", "rev-vdW-DF2": 0.73, "r²SCAN+rVV10": 0.79, "optB88-vdW": 0.71, "RPBE": 1.12}, {"member": "Ni(111)", "rev-vdW-DF2": 1.0, "r²SCAN+rVV10": 1.22, "optB88-vdW": 1.03, "RPBE": 1.43}, {"member": "NiAl(100)", "rev-vdW-DF2": 0.64, "r²SCAN+rVV10": 0.72, "optB88-vdW": 0.56, "RPBE": 0.89}, {"member": "NiAl(110)", "rev-vdW-DF2": 1.44, "r²SCAN+rVV10": 1.49, "optB88-vdW": 1.44, "RPBE": 1.81}, {"member": "NiSi(010)", "rev-vdW-DF2": 0.88, "r²SCAN+rVV10": 0.85, "optB88-vdW": 0.87, "RPBE": 1.23}, {"member": "NiSi(111)", "rev-vdW-DF2": 0.94, "r²SCAN+rVV10": 0.95, "optB88-vdW": 0.96, "RPBE": 1.3}, {"member": "NiSi₂(111)", "rev-vdW-DF2": 1.87, "r²SCAN+rVV10": 2.12, "optB88-vdW": 1.8, "RPBE": 2.16}, {"member": "Ni₂Al₃(10-11)", "rev-vdW-DF2": 0.09, "r²SCAN+rVV10": 0.0, "optB88-vdW": 0.03, "RPBE": 0.41}, {"member": "Pt(111)", "rev-vdW-DF2": 0.58, "r²SCAN+rVV10": 0.52, "optB88-vdW": 0.64, "RPBE": 0.98}, {"member": "PtSi(011)", "note": "It moves an atom of the slab by 0.8 Å, so it doesn't simply lie on the face as that was cut.", "rev-vdW-DF2": 2.04, "r²SCAN+rVV10": 2.08, "optB88-vdW": 2.01, "RPBE": 2.36}, {"member": "Rh(100)", "rev-vdW-DF2": 0.31, "r²SCAN+rVV10": 0.29, "optB88-vdW": 0.41, "RPBE": 0.75}, {"member": "Rh(111)", "rev-vdW-DF2": 0.59, "r²SCAN+rVV10": 0.6, "optB88-vdW": 0.66, "RPBE": 1.02}, {"member": "Rh(211)", "rev-vdW-DF2": 0.53, "r²SCAN+rVV10": 0.5, "optB88-vdW": 0.65, "RPBE": 1.03}, {"member": "RhAl(110)", "rev-vdW-DF2": 1.77, "r²SCAN+rVV10": 1.83, "optB88-vdW": 1.74, "RPBE": 2.19}, {"member": "Ru(0001)", "rev-vdW-DF2": 0.43, "r²SCAN+rVV10": 0.44, "optB88-vdW": 0.49, "RPBE": 0.87}, {"member": "Ru(10-11)", "rev-vdW-DF2": -0.05, "r²SCAN+rVV10": -0.06, "optB88-vdW": 0.05, "RPBE": 0.4}, {"member": "Ru(10-15)", "rev-vdW-DF2": 0.4, "r²SCAN+rVV10": 0.41, "optB88-vdW": 0.51, "RPBE": 0.87}, {"member": "ScSi(010)", "rev-vdW-DF2": 1.34, "r²SCAN+rVV10": 1.43, "optB88-vdW": 1.29, "RPBE": 1.67}, {"member": "TaSi₂(10-12)", "rev-vdW-DF2": 0.72, "r²SCAN+rVV10": 0.77, "optB88-vdW": 0.69, "RPBE": 1.11}, {"member": "TiN(100)", "rev-vdW-DF2": 2.41, "r²SCAN+rVV10": 2.51, "optB88-vdW": 2.41, "RPBE": 2.87}, {"member": "TiSi(210)", "rev-vdW-DF2": 1.19, "r²SCAN+rVV10": 1.28, "optB88-vdW": 1.17, "RPBE": 1.6}, {"member": "Ti₅Si₃(0001)", "note": "It has no spin in r²SCAN+rVV10, which would make the slab a stronger magnet. Its energy includes rev-vdW-DF2's change with spin less the clean slab's, of -0.02 eV. It had the program's warning on its electronic state: unconfirmed state.", "rev-vdW-DF2": 0.3, "r²SCAN+rVV10": 0.34, "optB88-vdW": 0.31, "RPBE": 0.76}, {"member": "W(110)", "rev-vdW-DF2": -0.11, "r²SCAN+rVV10": -0.22, "optB88-vdW": -0.05, "RPBE": 0.23}, {"member": "ZrSi₂(021)", "rev-vdW-DF2": 0.69, "r²SCAN+rVV10": 0.73, "optB88-vdW": 0.7, "RPBE": 1.05}, {"member": "hexagonal MoSi₂(10-11)", "rev-vdW-DF2": 0.97, "r²SCAN+rVV10": 0.98, "optB88-vdW": 1.01, "RPBE": 1.36}, {"member": "tetragonal MoSi₂(110)", "rev-vdW-DF2": 0.3, "r²SCAN+rVV10": 0.25, "optB88-vdW": 0.3, "RPBE": 0.74}, {"member": "tetragonal MoSi₂(112)", "note": "It moves distant atoms of the slab by up to 0.46 Å, so its energy may include a change of the face itself.", "rev-vdW-DF2": 0.8, "r²SCAN+rVV10": 0.85, "optB88-vdW": 0.78, "RPBE": 1.18}, {"member": "tetragonal WSi₂(112)", "note": "It moves distant atoms of the slab by up to 0.43 Å, so its energy may include a change of the face itself.", "rev-vdW-DF2": 0.76, "r²SCAN+rVV10": 0.81, "optB88-vdW": 0.75, "RPBE": 1.14}, {"member": "β-Mo₂N(001)", "rev-vdW-DF2": 0.33, "r²SCAN+rVV10": 0.44, "optB88-vdW": 0.38, "RPBE": 0.78}, {"member": "γ-TiAl(110)", "rev-vdW-DF2": 0.69, "r²SCAN+rVV10": 0.75, "optB88-vdW": 0.67, "RPBE": 1.13}, {"member": "δ-Ni₂Si(100)", "rev-vdW-DF2": 1.55, "r²SCAN+rVV10": 1.61, "optB88-vdW": 1.56, "RPBE": 1.99}, {"member": "ε-TaN(10-11)", "rev-vdW-DF2": 0.24, "r²SCAN+rVV10": 0.22, "optB88-vdW": 0.18, "RPBE": 0.55}, {"member": "η₂-CuAl(001)", "rev-vdW-DF2": 1.37, "r²SCAN+rVV10": 1.44, "optB88-vdW": 1.3, "RPBE": 1.68}, {"member": "θ-CuAl₂(001)", "rev-vdW-DF2": 0.74, "r²SCAN+rVV10": 0.8, "optB88-vdW": 0.63, "RPBE": 0.98}, {"member": "θ-CuAl₂(101)", "rev-vdW-DF2": 1.64, "r²SCAN+rVV10": 1.73, "optB88-vdW": 1.58, "RPBE": 2.06}], "agreement": {"margin": 0.05, "all methods but RPBE": {"on_each_member's_sign": {"agree": 59, "disagree": 0, "too_close_to_tell": 3}, "on_each_pair's_order": {"agree": 1712, "disagree": 20, "too_close_to_tell": 159}}, "all methods": {"on_each_member's_sign": {"agree": 59, "disagree": 2, "too_close_to_tell": 1}, "on_each_pair's_order": {"agree": 1693, "disagree": 24, "too_close_to_tell": 174}}, "r²SCAN+rVV10 against rev-vdW-DF2": {"on_each_member's_sign": {"agree": 60, "disagree": 0, "too_close_to_tell": 2}, "on_each_pair's_order": {"agree": 1756, "disagree": 9, "too_close_to_tell": 126}, "mean_difference": 0.0482, "mean_absolute_difference_as_percent_of_the_mean_size": 6.8, "mean_absolute_difference_in_changes_between_members_as_percent_of_their_mean_size": 12.8}, "optB88-vdW against rev-vdW-DF2": {"on_each_member's_sign": {"agree": 59, "disagree": 0, "too_close_to_tell": 3}, "on_each_pair's_order": {"agree": 1752, "disagree": 4, "too_close_to_tell": 135}, "mean_difference": 0.00984, "mean_absolute_difference_as_percent_of_the_mean_size": 4.6, "mean_absolute_difference_in_changes_between_members_as_percent_of_their_mean_size": 9.2}, "RPBE against rev-vdW-DF2": {"on_each_member's_sign": {"agree": 60, "disagree": 1, "too_close_to_tell": 1}, "on_each_pair's_order": {"agree": 1762, "disagree": 4, "too_close_to_tell": 125}, "mean_difference": 0.394, "mean_absolute_difference_as_percent_of_the_mean_size": 40.1, "mean_absolute_difference_in_changes_between_members_as_percent_of_their_mean_size": 9.6}}}]}